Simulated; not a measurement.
{"formula": "Mo3SCl7", "space_group": "P3m1", "property": "magnetic ordering temperature, exchange couplings and magnons", "method": {"name": "r²SCAN+U+rVV10 (U = 2.7 eV on Mo) fit to collinear orders' energies, with a classical Monte Carlo", "program": "The DFT code and UppASD 6.0.2", "known_error": "On oxides and fluorides with a U it was mostly too low, and came within a quarter of the measured ordering temperature for 7 of 9 in our first test but only 1 of 11 in a second, where it gave 0.1 to 2 times the measured one, and it was far too high for a ferromagnetic iodide."}, "notes": ["These values belong to the calculated collinear order, which may well not be the real one, and another order would have others.", "The couplings are from the energies of collinear orders, with the relaxed crystal held. 17 runs were made, in cells of up to 22 atoms. The k-meshes have 16 to 48 points. The order's distortion, which is averaged out of the structure, is left out of these runs too. It lowers the calculated order, so the model can understate that order's stability and its ordering temperature.", "The model leaves out anisotropy, which can hold a collinear order against a small gain.", "The Curie–Weiss temperature is much rougher than an ordering temperature, and can have the wrong sign where couplings compete.", "A coupling's neighbours are the number of such pairs that an atom of its first site has, on average.", "With the same couplings, quantum spins S would have mean-field and Curie–Weiss temperatures (S + 1)/S times as large as these classical ones.", "With a U the couplings and magnons may still be too strong. Classical spins order too low, which can hide that in the temperature.", "The remaining notes are on the crystal's structure and ground state.", "r²SCAN+U+rVV10 can choose the wrong magnetic order, or give one to a crystal that really has none."], "caution": "Some of these results are doubtful; see the notes after them.", "values": {"curie_temperature_K": null, "mean_field_temperature_K": null, "curie_weiss_temperature_K": -125, "model_keeps_the_order": false, "magnon_bandwidth_meV": null, "mean_spins_with_what_they_induce_μB": {"Mo": 3.0}, "chief_couplings": [{"pair": "Mo–Mo", "distance_Å": 3.51, "neighbours": 2, "spins": "67% opposed", "J_meV": -10.2}, {"pair": "Mo–Mo", "distance_Å": 3.69, "neighbours": 2, "spins": "67% opposed", "J_meV": -4.9}, {"pair": "Mo–Mo", "distance_Å": 5.82, "neighbours": 2, "spins": "parallel", "J_meV": -0.24}, {"pair": "Mo–Mo", "distance_Å": 6.23, "neighbours": 4, "spins": "67% opposed", "J_meV": 0.07}, {"pair": "Mo–Mo", "distance_Å": 6.8, "neighbours": 4, "spins": "67% opposed", "J_meV": 0.02}, {"pair": "Mo–Mo", "distance_Å": 6.89, "neighbours": 4, "spins": "67% opposed", "J_meV": 0.03}, {"pair": "Mo–Mo", "distance_Å": 7.19, "neighbours": 4, "spins": "parallel", "J_meV": -0.48}, {"pair": "Mo–Mo", "distance_Å": 7.19, "neighbours": 2, "spins": "parallel", "J_meV": -0.19}]}, "structure": {"cell": {"a": 7.195, "c": 5.824}, "sites": [["Mo", "3d", 0.1625, 0.8375, 0], ["S", "1a", 0, 0, 0.2379], ["Cl", "1b", "1/3", "2/3", 0.7462], ["Cl", "3d", 0.4958, 0.5042, 0.2333], ["Cl", "3d", 0.8372, 0.1628, 0.7557]], "relaxed_in": "r²SCAN+U+rVV10 (U = 2.7 eV on Mo)", "starting_structure": "a calculated one, made by putting other elements into a structure from the Materials Project or the Crystallography Open Database and relaxing it with the learned potential PET-OMat"}, "ground_state": {"method": "r²SCAN+U+rVV10", "program": "dft", "energy_above_hull_meV_per_atom": 18, "magnetic_order": "ferrimagnetic", "kind_of_order_is_decided_in_this_method": false}, "notes_on_the_results": {"notes": ["They are fitted to E = −Σ J e·e over pairs of unit vectors, so a positive J favours parallel spins. There are 8 couplings, out to 7.2 Å, which take in those of longer bonds. The fit misses the energies by 0.03 meV per spin, where those energies span 22 meV per spin. One of the orders lies 2.2 meV per spin below the calculated order.", "All of one atom's couplings add up to: Mo +7.09 meV. In such a sum each counts as positive where it favours this order. In the model, parallel spins lie 20 meV per spin above this order, with the structure held.", "Cooled in UppASD, the model ends in a spiral or canted state, 5.0 meV per spin below this order. That gain is 58.4% of the cooled state's energy. In that state the Mo–Mo pairs at 3.51 Å that are parallel in this order have a mean cosine of −0.50, and the Mo–Mo pairs at 3.51 Å that are opposed in this order have a mean cosine of −0.50.", "In a classical Monte Carlo (UppASD) the cooled state orders at 16 K, against 66 K in mean field. Since that state isn't the collinear order that was calculated, neither of its temperatures is given as a value. In a ferrimagnet the Curie–Weiss temperature describes only the susceptibility far above the transition, and says little about the transition itself.", "The remaining notes are on the crystal's structure and ground state.", "The crystal's relaxation moved far from the starting structure.", "The magnetic order is undecided, since most of the net moment is that of Mo spins, alone or in chains or layers, on which the other spins' couplings largely cancel, and no order was obtained that differs only in that these alternate.", "In its magnetic order, a distortion strains the crystal by up to 1.5% and shifts atoms by up to 0.04 Å, which is averaged out in the structure that is given.", "A U works against bonds between atoms of Mo or W, and favours moments in their place. In this crystal, atoms of Mo or W have moments, and their polyhedra share edges or faces. Not all such neighbours really bond. But if these do, their moments, their couplings and the gap may be false, and a form with shorter bonds may be more stable.", "The gap in r²SCAN+U+rVV10 may be too narrow, but a U on Mo or W can also open a gap in a crystal that is really a metal."]}, "run_times": {"this_property": ["r²SCAN+U+rVV10 single point, 2 runs (11 atoms, 48 k-points, spin-polarised): 18 to 25 s each on 4 vCPUs (Intel Xeon).", "r²SCAN+U+rVV10 single point, 15 runs (22 atoms, spin-polarised): from 6 s (36 k-points) to 37 s (24 k-points) on 16 vCPUs, summing to 3.4 min.", "UppASD, classical Heisenberg Monte Carlo temperature scan with the model's ground state (3 spins and 36 couplings per cell, supercells of some thousands of spins): 39 s on 16 vCPUs (AMD EPYC).", "Together these used 67 vCPU-minutes."]}}